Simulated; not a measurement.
{"formula": "La3Zn3SbSi2O14", "space_group": "P321", "property": "phonon spectrum", "method": {"name": "harmonic phonons by finite displacements in r²SCAN", "program": "Our DFT code for the forces and phonopy 4.13 for the interpolation, with our own scripts for the force constants and sums", "known_error": "In our tests of r²SCAN, 11 of 136 crystals with a measured structure had an imaginary mode, and in 7 crystals whose lowest mode was at 20i to 73i cm⁻¹, VASP's lay within 9 cm⁻¹ of it."}, "notes": ["The force constants are from frozen waves at 4 distinct wavevectors, on a superlattice that is at least 10 Å across.", "The LO–TO splitting is from Born charges and ε∞ found by perturbation theory in our DFT code with r²SCAN.", "The optical frequencies at Γ are without the shift of the longitudinal modes.", "The zone's boundary is listed only where a wave doubles the cell.", "The dispersion's lines are in the reciprocal axes of the conventional cell, and run from Γ up to the wave that doubles the primitive cell. A point with * is interpolated, which is least sure for the lowest branches, and can make a real mode imaginary. At ζ = 0 the longitudinal modes have their shift for that direction.", "A negative frequency is an imaginary one.", "The values leave out spin–orbit coupling.", "The remaining notes are on the crystal's structure and ground state.", "The gap in r²SCAN is typically 20 to 30% too narrow, by our tests."], "caution": "Some of these results are doubtful; see the notes after them.", "values": {"has_imaginary_modes": true, "most_imaginary_frequency_cm-1": -47, "most_imaginary_at": "Γ", "highest_frequency_cm-1": 987, "optical_frequencies_at_gamma_cm-1": [-47, 79, 79, 92, 93, 93, 115, 115, 115, 119, 129, 129, 153, 153, 158, 159, 185, 185, 190, 191, 191, 201, 220, 220, 227, 227, 251, 273, 273, 281, 285, 297, 297, 302, 302, 320, 406, 406, 421, 421, 454, 454, 491, 491, 502, 502, 509, 547, 554, 573, 573, 597, 597, 598, 606, 681, 681, 689, 839, 841, 882, 882, 917, 917, 934, 938], "highest_longitudinal_frequency_at_gamma_cm-1": 985, "frequencies_at_zone_boundary_cm-1": {"M": [44, 48, 49, 52, 66, 70, 77, 85, 91, 107, 109, 117, 130, 131, 138, 145, 153, 160, 168, 173, 181, 186, 189, 199, 220, 227, 230, 237, 239, 260, 271, 273, 274, 284, 301, 302, 302, 313, 318, 402, 409, 418, 429, 459, 461, 490, 491, 501, 511, 547, 548, 550, 579, 583, 597, 598, 603, 627, 682, 683, 688, 840, 840, 881, 904, 917, 936, 936, 940], "L": [61, 67, 70, 73, 84, 86, 90, 93, 100, 105, 112, 118, 129, 134, 137, 145, 155, 158, 168, 173, 175, 178, 181, 188, 189, 192, 223, 228, 229, 242, 268, 268, 280, 280, 288, 295, 305, 328, 331, 416, 423, 426, 433, 457, 461, 503, 504, 505, 508, 513, 532, 533, 561, 579, 583, 599, 607, 633, 678, 681, 707, 850, 850, 888, 896, 903, 912, 954, 966], "A": [61, 61, 79, 79, 84, 84, 85, 91, 106, 106, 117, 120, 130, 130, 139, 139, 149, 159, 159, 165, 173, 176, 176, 197, 197, 201, 212, 226, 226, 245, 273, 275, 275, 280, 280, 288, 309, 331, 331, 409, 409, 429, 429, 464, 464, 501, 501, 514, 514, 532, 539, 540, 540, 540, 597, 599, 599, 659, 676, 676, 708, 849, 850, 888, 888, 907, 907, 945, 987]}, "dispersion_cm-1": {"(ζ, 0, 0)": {"ζ = 0": [-47, 0, 0, 0, 79, 89, 92, 93, 93, 115, 115, 115, 119, 129, 129, 153, 158, 159, 162, 185, 190, 190, 191, 201, 216, 220, 224, 227, 242, 251, 273, 281, 285, 296, 297, 298, 302, 309, 320, 406, 408, 421, 424, 454, 457, 491, 499, 502, 509, 547, 549, 554, 573, 573, 597, 598, 606, 636, 681, 681, 689, 839, 841, 882, 905, 917, 934, 938, 939], "ζ = 1/4*": [-32, 28, 30, 56, 76, 80, 82, 89, 96, 101, 109, 118, 123, 131, 136, 147, 157, 161, 164, 180, 185, 189, 193, 198, 218, 224, 226, 229, 241, 256, 272, 277, 279, 289, 299, 300, 303, 311, 319, 404, 408, 420, 427, 456, 459, 490, 496, 501, 510, 547, 549, 552, 576, 578, 596, 600, 605, 632, 682, 682, 689, 839, 841, 882, 905, 917, 935, 937, 939], "ζ = 1/2": [44, 48, 49, 52, 66, 70, 77, 85, 91, 107, 109, 117, 130, 131, 138, 145, 153, 160, 168, 173, 181, 186, 189, 199, 220, 227, 230, 237, 239, 260, 271, 273, 274, 284, 301, 302, 302, 313, 318, 402, 409, 418, 429, 459, 461, 490, 491, 501, 511, 547, 548, 550, 579, 583, 597, 598, 603, 627, 682, 683, 688, 840, 840, 881, 904, 917, 936, 936, 940]}, "(ζ, ζ, 0)": {"ζ = 0": [-47, 0, 0, 0, 79, 89, 92, 93, 93, 115, 115, 115, 119, 129, 129, 153, 158, 159, 162, 185, 190, 190, 191, 201, 216, 220, 224, 227, 242, 251, 273, 281, 285, 296, 297, 298, 302, 309, 320, 406, 408, 421, 424, 454, 457, 491, 499, 502, 509, 547, 549, 554, 573, 573, 597, 598, 606, 636, 681, 681, 689, 839, 841, 882, 905, 917, 934, 938, 939], "ζ = 1/3*": [23, 23, 51, 68, 68, 70, 87, 93, 93, 111, 111, 113, 127, 127, 138, 149, 156, 163, 163, 172, 172, 182, 194, 194, 228, 228, 236, 236, 237, 260, 265, 272, 272, 292, 292, 307, 307, 312, 318, 403, 412, 412, 431, 461, 461, 489, 489, 499, 511, 548, 548, 550, 583, 583, 598, 602, 611, 611, 683, 683, 687, 840, 840, 881, 911, 911, 936, 936, 940], "ζ = 1/2": [44, 48, 49, 52, 66, 70, 77, 85, 91, 107, 109, 117, 130, 131, 138, 145, 153, 160, 168, 173, 181, 186, 189, 199, 220, 227, 230, 237, 239, 260, 271, 273, 274, 284, 301, 302, 302, 313, 318, 402, 409, 418, 429, 459, 461, 490, 491, 501, 511, 547, 548, 550, 579, 583, 597, 598, 603, 627, 682, 683, 688, 840, 840, 881, 904, 917, 936, 936, 940]}, "(0, 0, ζ)": {"ζ = 0": [0, 0, 0, 53, 79, 79, 93, 93, 97, 115, 115, 115, 123, 129, 129, 153, 153, 159, 165, 185, 185, 190, 191, 191, 207, 220, 220, 227, 227, 251, 273, 273, 281, 297, 297, 299, 302, 302, 343, 406, 406, 421, 421, 454, 454, 491, 491, 502, 502, 513, 554, 571, 573, 573, 597, 597, 606, 658, 681, 681, 689, 841, 845, 882, 882, 917, 917, 938, 985], "ζ = 1/4*": [41, 43, 66, 73, 84, 85, 91, 98, 106, 108, 113, 116, 119, 126, 131, 147, 154, 156, 170, 171, 174, 179, 182, 199, 205, 206, 208, 226, 229, 248, 270, 275, 276, 287, 287, 297, 319, 323, 327, 398, 418, 423, 429, 458, 459, 493, 498, 505, 507, 518, 547, 549, 558, 569, 595, 601, 601, 658, 677, 681, 700, 845, 848, 883, 886, 911, 913, 941, 986], "ζ = 1/2": [61, 61, 79, 79, 84, 84, 85, 91, 106, 106, 117, 120, 130, 130, 139, 139, 149, 159, 159, 165, 173, 176, 176, 197, 197, 201, 212, 226, 226, 245, 273, 275, 275, 280, 280, 288, 309, 331, 331, 409, 409, 429, 429, 464, 464, 501, 501, 514, 514, 532, 539, 540, 540, 540, 597, 599, 599, 659, 676, 676, 708, 849, 850, 888, 888, 907, 907, 945, 987]}}, "density_of_states": {"bin_width_cm-1": 50, "percent_of_modes": [2, 11, 10, 13, 7, 9, 5, 0, 6, 5, 8, 6, 3, 4, 1, 0, 3, 2, 5, 1], "percent_imaginary": 0.2}, "mean_frequency_cm-1": null, "zero_point_energy_meV_per_atom": null, "vibrational_entropy_J_per_K_mol_atoms": null, "isochoric_heat_capacity_J_per_K_mol_atoms": null}, "structure": {"cell": {"a": 8.27, "c": 5.162}, "sites": [["La", "3e", 0.4244, 0, 0], ["Zn", "3f", 0.7575, 0, 0.5], ["Sb", "1a", 0, 0, 0], ["Si", "2d", "1/3", "2/3", 0.5578], ["O", "2d", "1/3", "2/3", 0.243], ["O", "6g", 0.0876, 0.2271, 0.2176], ["O", "6g", 0.1618, 0.682, 0.691]], "relaxed_in": "r²SCAN", "starting_structure": "a calculated one from the Open Quantum Materials Database"}, "ground_state": {"method": "r²SCAN", "program": "our DFT code", "energy_above_hull_meV_per_atom": 2, "magnetic_order": "none"}, "notes_on_the_results": {"notes": ["There are imaginary modes at 1 of the 4 wavevectors that were calculated. The lowest calculated mode is 47i cm⁻¹ at Γ. It has 76% of its kinetic energy on O and 20% on La. O moves furthest. So the crystal would distort at 0 K, unless zero-point motion prevents it. Heat can make such a structure stable, which harmonic phonons can't show.", "The sums over the modes don't count as values, since they need every mode to be real. With every imaginary mode, which is 0.2% of all, taken as a real one of the same size, the sums over the zone give a mean frequency of 376 cm⁻¹, a zero-point energy of 70.0 meV per atom, and at 298 K an entropy of 21.3 and a heat capacity of 18.5 J/(K·mol of atoms). The lowest gap in the spectrum runs from 343 to 398 cm⁻¹."]}, "run_times": {"this_property": ["Our DFT code, r²SCAN single point (23 atoms, 72 k-points): 20 s on 4 vCPUs (AMD EPYC).", "Our DFT code, r²SCAN single point, 109 runs: from 12 s (23 atoms, 72 k-points) to 76 s (46 atoms, 36 k-points) on 16 vCPUs, summing to 44 min.", "Our DFT code, r²SCAN DFPT permittivity and Born charges with their ground state (23 atoms, 36 k-points, further k-points of its own for the field's response): 19 s on 16 vCPUs (AMD EPYC).", "phonopy, phonon spectrum and thermal properties from given force constants (23 atoms): 8 s on 4 vCPUs (AMD EPYC).", "phonopy, phonon density of states from given force constants (23 atoms): 5 s on 4 vCPUs (AMD EPYC).", "phonopy, phonon dispersion from given force constants (23 atoms): 2 s on 4 vCPUs (AMD EPYC).", "Together these used 12 vCPU-hours."]}}